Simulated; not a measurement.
{"film": "amorphous TiSi₂O₆", "guest": "Pd", "method": "Plane-wave PAW DFT in our DFT code, at Γ, in fixed periodic cells with one added atom of the guest. Many starts were proposed by a learned potential, and r²SCAN found every structure here, with a cutoff of 330 eV, coarse grids and a held total spin. Energies are single points at those structures, with a free spin and the program's search for lower electronic states, in r²SCAN, r²SCAN+rVV10 and PBEsol at 570 eV, and in HSE06 and DD-PBE0 at 510 eV. (The cutoffs are smooth, and the program's warnings quote their upper ends, 10% higher.) Another method may prefer another site, spin or path than r²SCAN's. DD-PBE0 is PBE0 with 1/ε∞ of exact exchange, here 0.37. A full shell with a wide gap was tested for a magnetic state only in r²SCAN. There is no spin–orbit coupling, and no thermal or zero-point term. A cell's highest filled and lowest empty Kohn–Sham levels are given where they lie at the guest, shifted for its images, which can put them outside the gap.", "cells": "The film is modelled by 5 periodic cells, with no surface, which were chosen from 8 for a low energy and a wide gap. They were quenched from the melt, with springs to keep hot anions from pairing: 3 by the learned potential NEP89, under 1 GPa, at a median of about 10 K/ps and 2 by the learned potential PET-MAD-S 1.6 at a median of about 300 K/ps. The learned potential PET-MAD-S 1.6 then annealed each briefly and kept whichever of 210 or more local disturbances lowered it, and r²SCAN+rVV10 relaxed it to zero stress. This record uses 2 of them.", "check_against_measurements": "We found no measured energy of solution or charge level to check these against. Ten ions' bonds in silica, two silicate glasses and As₂Se₃ were a mean of 3.7% from those in X-ray absorption, and mostly too long, which missed our mark of 3%. The measured ions have compensating charges nearby, which these lack, and six are in a glass of another composition.", "known_errors": "Cells scatter by a median 0.14 eV, and in 10 trials another seed's first search moved the stablest energy by a mean of 0.15 eV (each about 6% of a typical one), and at worst by 0.65 eV. In cells four times as large, 9 energies at charge +1 moved by a mean of 0.02 eV (about 1%), 16 at +2 by 0.10 eV (2%), and 10 at higher charges by 0.25 eV (5%), and at worst by 0.53 eV. About a tenth of charged sites have a potential that is centred away from the guest, and can be further off. VASP's r²SCAN, at the same structures, differed from 21 energies of solution by a mean of 0.04 eV (1.5%). A search twice as hard found a site over 0.1 eV lower for 16 of 81 charges, and ended that much higher for 3. Real films have rarer and deeper sites, and other defects, than a few small cells do, and their density may differ.", "film_alone": {"atoms_in_a_cell": {"O": 72, "Si": 24, "Ti": 12}, "density_g_per_cm3": 2.47, "r²SCAN_permittivity_at_Γ_as_a_median_of_three_cells": {"static": 5.7, "optical": 2.7}, "gap_at_Γ_eV": {"r²SCAN": 3.78, "r²SCAN+rVV10": 3.78, "PBEsol": 3.38, "HSE06": 5.08, "DD-PBE0": 7.1}}, "definitions": "An energy of solution is that of moving one atom from its own crystal (fcc Pd, relaxed in each semilocal method on a dense mesh), or from the vacuum, to the lowest site found in a cell. Any electrons go to or from the middle of that method's gap. A real contact sets another Fermi level, and each eV higher adds the charge × 1 eV, so a negative energy needn't mean that the metal dissolves. A charge is the whole cell's, and needn't be the guest's oxidation state. Its images are corrected by Kumagai and Oba's scheme. Charges from −1 to +2 were tried. A learned potential relaxed over 100 starts in a cell, in its voids and its bonds, and at each charge r²SCAN relaxed the lowest few and some others. In cell 1 r²SCAN also started from low sites found there for W, Mo and Rh. In cell 2 r²SCAN also started from low sites found there for Ir, Au and Ag. The guest replaces no atom, so a slow reaction with the film could end lower. A charge has values only if r²SCAN leaves no loose electron, hole or spin in the film in at least half of the cells, though the film's own bonds may take up or give a pair of electrons. A level under 0 or over the gap lies in a band. Two of the film's atoms count as bonded up to 0.33 Å over their covalent radii's sum, unless both are Si, Ge, B or P and they share two or more N, O or C neighbours. A bond is listed as broken or made only if their distance also changes by over 0.5 Å, and a metal's contacts with metals, Si or Ge aren't listed.", "stablest_charge_at_mid-gap": {"r²SCAN": "+1", "r²SCAN+rVV10": "+1", "PBEsol": "+1", "HSE06": "+1", "DD-PBE0": "+1"}, "its_mean_energy_of_solution_eV": {"from_its_crystal": {"r²SCAN": 1.29, "r²SCAN+rVV10": 1.29, "PBEsol": 1.85}, "from_the_free_atom": {"r²SCAN": -2.8, "r²SCAN+rVV10": -3.15, "PBEsol": -2.59, "HSE06": -2.18, "DD-PBE0": -2.4}}, "references'_moments_μB": {"an_atom_of_its_crystal": {"r²SCAN": 0.4, "r²SCAN+rVV10": 0.4, "PBEsol": 0.2}}, "mean_charge_levels_over_the_valence_edge_eV": {"r²SCAN": {"+2/+1": 1.21, "+1/0": 2.31, "0/−1": 3.93}, "r²SCAN+rVV10": {"+2/+1": 1.21, "+1/0": 2.31, "0/−1": 3.93}, "PBEsol": {"+2/+1": 1.33, "+1/0": 1.74, "0/−1": 3.73}, "HSE06": {"+2/+1": 1.84, "+1/0": 3.3, "0/−1": 4.65}, "DD-PBE0": {"+2/+1": 2.81, "+1/0": 4.71, "0/−1": 5.63}}, "methods_agree_on": {"the_stablest_charge": true, "the_sign_from_its_crystal": true, "the_sign_from_the_free_atom": true}, "by_charge": {"−1": {"mean_from_its_crystal_eV": {"r²SCAN": 3.75, "r²SCAN+rVV10": 3.75, "PBEsol": 3.94}, "mean_from_the_free_atom_eV": {"r²SCAN": -0.34, "r²SCAN+rVV10": -0.69, "PBEsol": -0.5, "HSE06": 0.69, "DD-PBE0": 0.84}, "r²SCAN_lowest_sites": {"cell 1": {"from_its_crystal_eV": 3.58, "charge_correction_in_that_eV": 0.23, "film's_bonds_changed": "none", "neighbours_Å": "O 2.03, O 2.08, Ti 2.50", "guest's_Bader_charge_e": 0.2, "cell's_moment_μB": 1.0, "atoms_within_3.6_Å_of_the_guest_xyz": "O -0.30 1.26 -1.55; O -0.31 -1.61 1.28; Ti -2.11 0.90 -1.00; Ti 0.03 -2.60 -0.41; O 1.82 -2.04 -0.43; O -2.90 -0.17 0.25; O -2.08 -2.48 -0.75; Si 0.12 -2.08 2.77; Ti 0.73 1.68 -2.97; O -0.93 2.89 1.74; O -2.53 2.52 -0.32"}, "cell 2": {"from_its_crystal_eV": 3.92, "charge_correction_in_that_eV": 0.25, "film's_bonds_changed": "none", "neighbours_Å": "O 2.09, O 2.12, Ti 2.59", "guest's_Bader_charge_e": 0.13, "cell's_moment_μB": 1.0, "highest_filled_level": {"over_the_film's_valence_edge_eV": 4.4, "share_on_the_guest": 0.03}, "atoms_within_3.6_Å_of_the_guest_xyz": "O 1.07 1.19 1.34; O -1.45 -0.46 -1.48; Ti -1.52 1.58 -1.38; Ti -0.57 2.16 1.47; O -2.24 1.67 0.66; O -0.34 3.01 -0.50; Si -0.87 -1.50 -2.58; O 3.14 0.70 -0.22; Si 2.66 1.45 1.14; O 0.13 -2.60 -1.93; O 2.41 -1.49 -1.58; Si 3.35 -0.89 -0.42"}}}, "0": {"mean_from_its_crystal_eV": {"r²SCAN": 1.71, "r²SCAN+rVV10": 1.71, "PBEsol": 1.9}, "mean_from_the_free_atom_eV": {"r²SCAN": -2.38, "r²SCAN+rVV10": -2.73, "PBEsol": -2.54, "HSE06": -1.42, "DD-PBE0": -1.24}, "r²SCAN_lowest_sites": {"cell 1": {"from_its_crystal_eV": 1.65, "film's_bonds_changed": "none", "neighbours_Å": "O 2.02, O 2.08", "guest's_Bader_charge_e": 0.21, "cell's_moment_μB": 0, "highest_filled_level": {"over_the_film's_valence_edge_eV": 1.56, "share_on_the_guest": 0.73}, "atoms_within_3.6_Å_of_the_guest_xyz": "O -0.33 1.23 -1.57; O -0.24 -1.63 1.27; Ti -2.14 0.89 -1.05; Ti 0.16 -2.56 -0.38; O -2.84 -0.19 0.24; O 1.91 -2.11 -0.44; O -2.08 -2.52 -0.74; O -0.94 2.86 1.74; Ti 0.74 1.67 -2.96; Si 0.15 -2.09 2.80; O -2.54 2.51 -0.33"}, "cell 2": {"from_its_crystal_eV": 1.77, "film's_bonds_changed": "none", "neighbours_Å": "O 2.09, O 2.12, Ti 2.54", "guest's_Bader_charge_e": 0.2, "cell's_moment_μB": 0, "highest_filled_level": {"over_the_film's_valence_edge_eV": 2.16, "share_on_the_guest": 0.8}, "lowest_empty_level": {"over_the_film's_valence_edge_eV": 3.9, "share_on_the_guest": 0.01}, "atoms_within_3.6_Å_of_the_guest_xyz": "O 1.06 1.14 1.39; O -1.48 -0.41 -1.46; Ti -1.48 1.57 -1.35; Ti -0.57 2.08 1.61; O -2.21 1.60 0.72; O -0.38 2.93 -0.50; Si -0.90 -1.54 -2.52; O 0.11 -2.58 -1.80; O 3.13 0.65 -0.16; O 2.42 -1.55 -1.50; Si 2.67 1.39 1.20; Si 3.37 -0.94 -0.35"}}}, "+1": {"mean_from_its_crystal_eV": {"r²SCAN": 1.29, "r²SCAN+rVV10": 1.29, "PBEsol": 1.85}, "mean_from_the_free_atom_eV": {"r²SCAN": -2.8, "r²SCAN+rVV10": -3.15, "PBEsol": -2.59, "HSE06": -2.18, "DD-PBE0": -2.4}, "r²SCAN_lowest_sites": {"cell 1": {"from_its_crystal_eV": 1.26, "charge_correction_in_that_eV": 0.23, "film's_bonds_changed": {"broken": {"Si–O": 1, "Ti–O": 1}, "made": {"Ti–O": 1}}, "neighbours_Å": "O 2.05, O 2.13, O 2.28", "guest's_Bader_charge_e": 0.63, "cell's_moment_μB": 1.0, "guest's_Hirshfeld_moment_μB": 0.76, "highest_filled_level": {"over_the_film's_valence_edge_eV": 0.64, "share_on_the_guest": 0.62}, "lowest_empty_level": {"over_the_film's_valence_edge_eV": 2.22, "share_on_the_guest": 0.66}, "atoms_within_3.6_Å_of_the_guest_xyz": "O 0.86 1.86 -0.07; O -0.77 -1.98 -0.13; O 0.72 0.26 -2.15; Ti 2.32 0.95 -1.41; Ti 0.66 -2.95 0.52; O -1.41 2.21 -1.60; O 3.10 0.18 0.05; O 1.69 -2.02 1.67; O -1.88 -0.95 -2.30; Si -2.10 -2.02 -1.11; Ti 0.60 2.83 1.40; Ti -0.42 -0.54 -3.30; O 1.87 -2.91 -0.84"}, "cell 2": {"from_its_crystal_eV": 1.32, "charge_correction_in_that_eV": 0.26, "film's_bonds_changed": "none", "neighbours_Å": "O 2.05, O 2.14, O 2.55", "guest's_Bader_charge_e": 0.68, "cell's_moment_μB": 1.0, "guest's_Hirshfeld_moment_μB": 0.82, "highest_filled_level": {"over_the_film's_valence_edge_eV": 1.31, "share_on_the_guest": 0.89}, "lowest_empty_level": {"over_the_film's_valence_edge_eV": 2.72, "share_on_the_guest": 0.74}, "atoms_within_3.6_Å_of_the_guest_xyz": "O -1.07 0.65 1.62; O 1.41 -0.61 -1.49; O -0.67 2.18 -1.14; O 1.84 1.95 -0.22; Si 0.91 2.49 -1.43; O 2.13 -2.02 0.67; O 2.43 0.33 1.77; Si 2.60 -1.54 -0.79; Si -1.93 -0.38 2.57; Si 1.65 0.13 -2.99; Si 2.66 1.82 1.18; O -2.52 -1.62 1.76; O 1.33 1.69 -2.77; Si 2.58 -1.26 2.06"}}}, "+2": {"mean_from_its_crystal_eV": {"r²SCAN": 1.97, "r²SCAN+rVV10": 1.97, "PBEsol": 2.21}, "mean_from_the_free_atom_eV": {"r²SCAN": -2.12, "r²SCAN+rVV10": -2.47, "PBEsol": -2.23, "HSE06": -1.48, "DD-PBE0": -1.66}, "r²SCAN_lowest_sites": {"cell 1": {"from_its_crystal_eV": 1.8, "charge_correction_in_that_eV": 0.92, "film's_bonds_changed": {"broken": {"Si–O": 1, "Ti–O": 1}, "made": {"Ti–O": 1}}, "neighbours_Å": "O 1.96, O 2.01, O 2.04, O 2.14", "guest's_Bader_charge_e": 0.95, "cell's_moment_μB": 0, "highest_filled_level": {"over_the_film's_valence_edge_eV": -0.76, "share_on_the_guest": 0.51}, "lowest_empty_level": {"over_the_film's_valence_edge_eV": 1.55, "share_on_the_guest": 0.51}, "atoms_within_3.6_Å_of_the_guest_xyz": "O 0.44 1.60 -1.04; O 0.21 1.33 1.49; O -0.81 -1.59 0.99; O -0.23 -1.51 -1.50; Si -0.36 -2.59 -0.23; Ti -0.87 2.58 0.39; O -2.16 1.98 -0.70; Si 1.50 1.08 2.50; Si -1.28 -1.16 -2.78; Si 1.79 2.06 -1.81; O -2.58 -0.54 -2.08; O 1.04 -3.29 0.13; O 1.38 -0.37 3.18; O 2.90 0.91 -1.75; O 2.86 1.17 1.66"}, "cell 2": {"from_its_crystal_eV": 2.14, "charge_correction_in_that_eV": 0.87, "film's_bonds_changed": {"made": {"Ti–O": 2}}, "neighbours_Å": "O 1.97, O 2.04, O 2.06, O 2.14", "guest's_Bader_charge_e": 0.97, "cell's_moment_μB": 0, "highest_filled_level": {"over_the_film's_valence_edge_eV": -0.63, "share_on_the_guest": 0.6}, "lowest_empty_level": {"over_the_film's_valence_edge_eV": 1.47, "share_on_the_guest": 0.53}, "atoms_within_3.6_Å_of_the_guest_xyz": "O -1.25 -0.01 1.52; O 1.26 0.82 1.38; O -1.12 -1.12 -1.32; O 1.00 0.16 -1.88; Si 0.20 -1.25 -2.27; Ti -0.19 1.57 2.32; Si -2.88 -0.38 1.41; O 1.20 -2.44 -1.85; O -3.28 -0.23 -0.16; O -1.23 2.84 1.63; Si 2.61 0.39 -2.35"}}}}, "doubts": ["Some of these results are doubtful; see the notes after them."], "notes_on_the_results": {"doubts": ["At charge −1 in cell 1, in r²SCAN, r²SCAN+rVV10, PBEsol, HSE06 and DD-PBE0, an electron lies in the film, away from the guest.", "At charge +1 in cell 1, the film ends 0.06 eV lower in r²SCAN once the guest is taken out again, and that gain isn't counted.", "At charge +2 in cell 1, the film ends 0.06 eV lower in r²SCAN once the guest is taken out again, and that gain isn't counted."]}, "run_times": ["the guest's starting places, by geometry alone, 2 runs: 10 to 23 s each on 4 vCPUs (AMD EPYC 9755).", "relaxations with a learned potential, and not DFT, 16 runs (109 atoms): 3 to 18 s each on one shared H100.", "relaxations at each charge, in r²SCAN at the searches' cutoff, in our DFT code, 2 runs (109 atoms): 145 to 156 s each on one H100.", "relaxations at each charge, in r²SCAN at the searches' cutoff, in our DFT code, 9 runs (109 atoms): 428 to 1,488 s each on 4 vCPUs (AMD EPYC 9755).", "relaxations of the film with the guest taken out, in r²SCAN at the searches' cutoff, in our DFT code, 4 runs (108 atoms): 153 to 385 s each on 4 vCPUs (AMD EPYC 9755).", "single points in r²SCAN, with the search for lower states, in our DFT code, 2 runs (108 atoms): 263 to 306 s each on 8 vCPUs (AMD EPYC 9755).", "single points in r²SCAN, then r²SCAN+rVV10, then PBEsol, with the search for lower states, in our DFT code, 10 runs (108 to 109 atoms): 96 to 554 s each on 8 vCPUs (AMD EPYC, AMD EPYC 9755).", "single points in HSE06, then DD-PBE0, with the search for lower states, in our DFT code, 2 runs (108 atoms): 19 to 23 s each on one H200.", "single points in HSE06, then DD-PBE0, with the search for lower states, in our DFT code, 8 runs (109 atoms): 33 to 79 s each on one H100.", "the free atom in r²SCAN, in our DFT code (1 atoms): 465 s on 8 vCPUs (AMD EPYC).", "the free atom in r²SCAN+rVV10, in our DFT code (1 atoms): 400 s on 8 vCPUs (AMD EPYC).", "the free atom in PBEsol, in our DFT code (1 atoms): 123 s on 8 vCPUs (AMD EPYC).", "the free atom in HSE06, in our DFT code (1 atoms): 120 s on 8 vCPUs (AMD EPYC).", "the free atom in DD-PBE0, in our DFT code (1 atoms): 102 s on 8 vCPUs (AMD EPYC 9755).", "the guest's own crystal, relaxed in r²SCAN, in our DFT code (1 atoms): 10 s on 8 vCPUs (AMD EPYC).", "the guest's own crystal, relaxed in r²SCAN+rVV10, in our DFT code (1 atoms): 13 s on 8 vCPUs (AMD EPYC).", "the guest's own crystal, relaxed in PBEsol, in our DFT code (1 atoms): 11 s on 8 vCPUs (AMD EPYC)."]}